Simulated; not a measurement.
{"formula": "Ag3BO3", "space_group": "R-3c", "property": "Seebeck coefficient against doping and temperature", "of": {"carriers": "electrons"}, "method": {"name": "Boltzmann equation at a constant relaxation time, on r²SCAN's bands with spin–orbit coupling", "program": "The DFT code and BoltzTraP2 26.3.1", "known_error": "In our only tests with gaps over 1 eV in r²SCAN, on three oxides and TiCoSb, whose gaps reach 2.2 eV, it fell short of all 14 measured coefficients, typically by a third."}, "notes": ["BoltzTraP2 interpolated the bands from 78 k-points that symmetry leaves distinct, and misses further points near the edges by about 3 meV.", "Each mass is that of one parabolic band with as many electrons and the same conductivity or Seebeck coefficient. Those are of the electrons alone, and count the undoped crystal's own among them.", "The values without an axis are for grains of all orientations side by side.", "While one sign of carrier conducts, the coefficient depends on how the relaxation time changes with energy, and not on its length. The second set of values has scattering in proportion to the density of states, which in doped crystals missed measurements by more, nearly always falling short, and sometimes had the wrong sign.", "The highest power factor is sought among the dopings of 10¹⁷ to 10²¹ per cm³ that give the coefficient the carriers' own sign, and leave the Fermi level within 0.5 eV of the gap.", "Doping only moves the Fermi level in the static crystal's bands, which is crude at 10²¹ per cm³. Phonon drag and polarons are left out, and whether the crystal can be so doped or so heated isn't calculated.", "The remaining notes are on the crystal's structure and ground state.", "r²SCAN puts Cu's and Ag's filled d levels too high, so such a compound's gap is typically 0.8 to 1.5 eV too narrow, and can close."], "caution": "Some of these results are doubtful; see the notes after them.", "structure": {"cell": {"a": 9.93, "c": 13.399}, "sites": [["Ag", "36f", 0.0025, 0.4945, 0.1232], ["B", "12c", 0, 0, 0.1252], ["O", "36f", 0.0093, 0.143, 0.1247]], "relaxed_in": "r²SCAN", "starting_structure": "a measured one from the Crystallography Open Database"}, "values": {"net_doping_per_cm3": [1e+18, 1e+19, 1e+20, 1e+21], "seebeck_coefficient_microvolt_per_K": {"300 K": [-426, -233, -80, null], "600 K": [-516, -320, -141, null], "900 K": [-561, -373, -186, null]}, "seebeck_coefficient_with_scattering_by_density_of_states_microvolt_per_K": {"300 K": [-376, -188, -53, null], "600 K": [-466, -272, -101, null], "900 K": [-515, -322, -139, null]}, "seebeck_coefficient_by_axis_microvolt_per_K": {"a": {"300 K": [-426, -233, -80, null], "600 K": [-516, -320, -141, null], "900 K": [-561, -372, -185, null]}, "c": {"300 K": [-427, -234, -81, null], "600 K": [-517, -321, -142, null], "900 K": [-560, -374, -188, null]}}, "conductivity_over_relaxation_time_1e18_per_ohm_m_s": {"300 K": [0.047, 0.47, 4.5, null], "600 K": [0.045, 0.45, 4.4, null], "900 K": [0.046, 0.44, 4.2, null]}, "conductivity_over_relaxation_time_by_axis_1e18_per_ohm_m_s": {"a": {"300 K": [0.051, 0.51, 4.9, null], "600 K": [0.049, 0.49, 4.7, null], "900 K": [0.049, 0.47, 4.6, null]}, "c": {"300 K": [0.039, 0.39, 3.8, null], "600 K": [0.038, 0.38, 3.7, null], "900 K": [0.038, 0.37, 3.6, null]}}, "undoped_seebeck_coefficient_microvolt_per_K": {"900 K": -553}, "undoped_seebeck_coefficient_with_scattering_by_density_of_states_microvolt_per_K": {"900 K": -652}, "undoped_seebeck_coefficient_by_axis_microvolt_per_K": {"a": {"900 K": -575}, "c": {"900 K": -499}}, "undoped_conductivity_over_relaxation_time_1e18_per_ohm_m_s": {"900 K": 0.0096}, "undoped_conductivity_over_relaxation_time_by_axis_1e18_per_ohm_m_s": {"a": {"900 K": 0.01}, "c": {"900 K": 0.0084}}, "undoped_carriers_of_each_sign_per_cm3": {"900 K": 2e+17}, "fermi_level_above_the_conduction_band_bottom_eV": {"300 K": [-0.06, 0.0, 0.12, null], "600 K": [-0.18, -0.06, 0.11, null], "900 K": [-0.32, -0.14, 0.08, null]}, "conductivity_mass_in_electron_masses": {"300 K": [0.6, 0.6, 0.63, null], "600 K": [0.62, 0.62, 0.64, null], "900 K": [0.64, 0.65, 0.66, null]}, "seebeck_mass_in_electron_masses": {"300 K": [0.59, 0.59, 0.6, null], "600 K": [0.6, 0.6, 0.6, null], "900 K": [0.6, 0.6, 0.61, null]}, "highest_power_factor_over_relaxation_time_1e10_W_per_m_K2_s": {"300 K": 3.2, "600 K": 8.8, "900 K": 16}, "doping_at_that_power_factor_per_cm3": {"300 K": 4e+19, "600 K": 1e+20, "900 K": 2e+20}, "seebeck_coefficient_at_that_power_factor_microvolt_per_K": {"300 K": -134, "600 K": -136, "900 K": -138}, "gap_of_these_bands_eV": 1.19}, "ground_state": {"method": "r²SCAN", "program": "dft", "energy_above_hull_meV_per_atom": 0, "magnetic_order": "none"}, "notes_on_the_results": {"notes": ["The bands have a gap of 1.19 eV, against a gap of 1.19 eV without spin–orbit coupling.", "Within 0.3 eV of their bottom, the conduction bands have minima at Γ (one valley).", "The undoped values hang on the gap, and the coefficient above all on the assumption that electrons and holes have the same relaxation time. At 300 and 600 K the gap is too wide for the sums to give them.", "A null Seebeck coefficient at one doping is where the Fermi level would lie over 0.5 eV beyond the gap, which wasn't calculated."]}, "run_times": {"this_property": ["r²SCAN+SOC single point with band energies, 3 runs (28 atoms, 32 k-points): from 15 s (bands at 16 k-points) to 1.7 min (bands at 80 k-points) on 16 vCPUs, summing to 2.9 min.", "BoltzTraP2, band interpolation and Boltzmann transport (28 atoms, 15 bands, 78 irreducible k-points): 3 s on 4 vCPUs (AMD EPYC).", "BoltzTraP2, band interpolation and search for valleys (28 atoms, 15 bands, 78 irreducible k-points): 2 s on 4 vCPUs (AMD EPYC).", "Together these used 46 vCPU-minutes."]}}